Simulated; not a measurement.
{"fragment": "N2", "formula": "N2", "face": "Mo(111)", "about": "Part of a network of reactions for the thermal atomic layer deposition of Mo on itself. The slab was cut from the crystal at rev-vdW-DF2's lattice (a = 3.149 Å), and is 9.7 Å thick, with its lowest 50% of atoms held. In rev-vdW-DF2 its surface energy is 8% above that of the lowest face that was tried, (110). In rev-vdW-DF2's tests of this slab with Cl, CO and an adatom, a finer k-mesh than the energies' moved an energy of adsorption by up to 0.03 eV (1.5%), a wider cell (where the site was the same) by 0.010 eV (0.6%), and more held layers by 0.06 eV (3.7%), where the percentages are of those energies' mean size.", "method": "Plane-wave PAW DFT. rev-vdW-DF2 made the structures and vibrations, from starts that learned potentials proposed, and r²SCAN+rVV10, optB88-vdW and RPBE are single points on those structures. optB88-vdW is close kin to rev-vdW-DF2, so their agreement shows little, and RPBE has no dispersion, so it binds large fragments too weakly. A star marks what is adsorbed. Each fragment is alone in its cell on a clean face, where a film that grows is crowded and rough. Energies are electronic, with no zero-point energy unless they say so. The slab is Mo84, with its lowest 42 atoms held, in a cell of 1.20 nm² by 25 Å, with a dipole correction. Its k-mesh is 2×2 shifted for structures and 3×3 shifted for energies, which are extrapolated from a Gaussian smearing of 0.2 eV. Each energy had a search for lower electronic states. rev-vdW-DF2's also tested for a magnet, and the other methods have spin only where it found one. Free molecules and solids were relaxed in rev-vdW-DF2 too, in cells and meshes of their own, and each method has one cutoff for them and the slab. Atoms count as bonded within 1.22 times the sum of their covalent radii plus 0.1 Å, and hollows of different stacking aren't told apart. Wavenumbers are with the slab held still, so by the reduced mass the stretch of a bond to one of its atoms is too low, by up to about half where that atom is much the lighter.", "search": "The learned potential PET-MAD relaxed 40 starts, which were made by docking it at random sites. It then tried 16 changes to the lowest. Another learned potential relaxed 48 more starts. DFT relaxed 2 of the proposed structures.", "known_errors": ["Against 9 binding energies of H, O and small molecules on Ru, Rh and Ir, derived from measurements, the mean absolute error was 0.33 eV (29% of the mean size) in rev-vdW-DF2, 0.49 (43%) in r²SCAN+rVV10, 0.33 (29%) in optB88-vdW and 0.29 (25%) in RPBE. In rev-vdW-DF2, all of them were too strong. RPBE's error is mostly that of NH₃ and two alkanes, which it binds too weakly or not at all. In rev-vdW-DF2, 7 differences between them of over 0.2 eV (0.61 on average) were 25% off, and 100% had the right sign. So rev-vdW-DF2 missed our pass mark (0.2 eV and 25%, with differences under 50% off and 85% right in sign). Trends between faces are barely tested. No measured case had a halogen, a precursor or a large ligand, or was on Mo or a compound.", "A random 75 early fragments were searched again, about three times as hard and from another seed. In rev-vdW-DF2 that found a state over 0.1 eV lower (3% of a mean formation energy) in 6 of them, by at most 0.8 eV. The larger ones among them had had about 50 to 65 starts on PET-MAD, where later ones have 112."], "adsorption_energy_eV": {"reaction": "N2(g) → N2*", "rev-vdW-DF2": -1.41, "r²SCAN+rVV10": -1.54, "optB88-vdW": -1.26, "RPBE": -0.43, "range": "1.11 eV, 96% of their mean size (0.28 eV without RPBE)", "signs": "agree"}, "formation_energy_eV": {"reaction": "2 NH3(g) → N2* + 3 H2(g)", "rev-vdW-DF2": 0.28, "r²SCAN+rVV10": 0.44, "optB88-vdW": 0.29, "RPBE": 1.18, "range": "0.90 eV, 164% of their mean size (0.16 eV without RPBE)", "signs": "agree"}, "desorption": {"about": "Whole, by detailed balance with an ideal gas, assuming that every collision sticks with no barrier, on 15 sites a nm². It may react sooner. The adsorbate's atoms vibrate harmonically on a rigid slab, with imaginary modes and those under 50 cm⁻¹ raised to that, which understates the entropy of what is loosely bound.", "°C": [200, 300, 400], "rev-vdW-DF2_zero_point_change_on_adsorbing_eV": 0.01, "free_energy_of_adsorption_at_10_Pa_eV": {"rev-vdW-DF2": [-0.25, 0.0, 0.24], "r²SCAN+rVV10": [-0.38, -0.14, 0.11], "optB88-vdW": [-0.1, 0.15, 0.39], "RPBE": [0.73, 0.98, 1.22]}, "log10_rate_constant_per_s": {"rev-vdW-DF2": [1.6, 4.1, 5.9], "r²SCAN+rVV10": [0.1, 2.9, 4.9], "optB88-vdW": [3.2, 5.4, 7.0], "RPBE": [12.0, 12.7, 13.2], "range": [11.9, 9.8, 8.3], "range_without_RPBE": [3.1, 2.5, 2.1]}}, "in_rev-vdW-DF2": {"bonded": "N to 4 Mo (×2)", "bonds_to_the_slab_Å": {"N1–Mo(s)": [2.15, 2.17, 2.25, 2.36], "N2–Mo(s)": [2.15, 2.17, 2.26, 2.36]}, "own_bonds_Å": {"N1–N2": 1.4}, "bader_charge_e": -1.65, "bader_charges_e": {"N1": -0.83, "N2": -0.83}, "work_function_eV": {"clean": 4.27, "with_it": 4.28}, "d_band_centre_of_the_bonded_atoms_when_clean_eV": -0.16, "largest_move_of_a_slab_atom_Å": 0.15, "wavenumbers_cm-1": "284 315 380 383 419 792", "poses_and_their_eV_above_it_on_the_structures_mesh": [["N to 4 Mo (×2)", 0.0], ["N to 2 Mo (×2)", 0.09]], "structure_Å": "N1 0.00 0.00 0.51; N2 -1.06 0.92 0.51; Mo(s) -0.29 0.74 -1.51; Mo(s) 0.53 -1.84 -0.68; Mo(s) -1.97 -1.20 0.00; Mo(s) 2.08 0.29 0.04; Mo(s) -2.96 1.18 -0.69; Mo(s) -1.09 3.01 0.03"}, "run_times": ["a search for a fragment's poses with the learned potential PET-MAD (86 atoms): 111 s on 16 vCPUs (AMD EPYC).", "relaxations with a learned potential, and not DFT (86 atoms): 5 s on one shared H100.", "rev-vdW-DF2 relaxation of a slab, 3 runs (84 to 86 atoms): 71 to 222 s each on 16 vCPUs (Intel Xeon).", "rev-vdW-DF2 single point on a slab, with a search for lower electronic states, 4 runs (84 to 86 atoms): 55 to 929 s each on 16 vCPUs (AMD EPYC, Intel Xeon).", "r²SCAN+rVV10 single point on a slab, with a search for lower electronic states, 2 runs (84 to 86 atoms): 183 to 246 s each on 16 vCPUs (AMD EPYC).", "optB88-vdW single point on a slab, with a search for lower electronic states, 2 runs (84 to 86 atoms): 81 to 100 s each on 16 vCPUs (Intel Xeon).", "RPBE single point on a slab, with a search for lower electronic states, 2 runs (84 to 86 atoms): 70 to 168 s each on 16 vCPUs (AMD EPYC, Intel Xeon).", "rev-vdW-DF2 force constants of an adsorbate by finite differences in the DFT code (86 atoms): 297 s on 16 vCPUs (AMD EPYC)."]}